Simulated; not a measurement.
{"formula": "TlAgSr2I6", "space_group": "R3", "property": "electric field gradients and quadrupole couplings", "method": {"name": "r²SCAN+rVV10", "program": "dft", "known_error": "In our tests on 74 crystals, 83 quadrupole couplings of various elements lay typically 10% from the measured ones, and within 25% four times in five, though small ones can be far off."}, "notes": ["The gradients are for atoms at rest. Vzz is the tensor's principal value of largest size. A coupling is the size of eQVzz/h, for the isotope's tabulated quadrupole moment Q (Stone, IAEA, INDC(NDS)-0833, 2021). A site's number counts its element's sites in the structure's order.", "Spin–orbit coupling is left out, which can move the gradients at and beside Tl and I. In our tests it moved some heavy elements' by next to nothing, and Bi's in Bi₂Se₃ by over half.", "We haven't compared a gradient at Tl with measurement, so the known error doesn't cover it.", "The remaining notes are on the crystal's structure and ground state.", "r²SCAN+rVV10 puts Cu's and Ag's filled d levels too high, so such a compound's gap is typically 1 to 2 eV too narrow, and can close.", "With spin–orbit coupling a gap in r²SCAN+rVV10 is usually too narrow, so it needn't be nearer the real one than the gap without."], "structure": {"cell": {"a": 8.097, "c": 22.304}, "sites": [["Tl", "3a", 0, 0, 0], ["Ag", "3a", 0, 0, 0.4917], ["Sr", "3a", 0, 0, 0.3073], ["Sr", "3a", 0, 0, 0.8164], ["I", "9b", 0.0139, 0.3544, 0.233], ["I", "9b", 0.0135, 0.7055, 0.4067]], "relaxed_in": "r²SCAN+rVV10", "starting_structure": "a calculated one from the Alexandria database"}, "values": {"sites": {"Tl": {"Vzz_1e21_V_per_m2": 1.31, "asymmetry": 0.0}, "Ag": {"Vzz_1e21_V_per_m2": 0.1, "asymmetry": 0.0}, "Sr1": {"Vzz_1e21_V_per_m2": -0.4, "asymmetry": 0.0, "isotope": "87Sr", "quadrupole_coupling_size_MHz": 2.98, "highest_NQR_line_MHz": 0.497}, "Sr2": {"Vzz_1e21_V_per_m2": 0.99, "asymmetry": 0.0, "isotope": "87Sr", "quadrupole_coupling_size_MHz": 7.33, "highest_NQR_line_MHz": 1.22}, "I1": {"Vzz_1e21_V_per_m2": -14.5, "asymmetry": 0.61, "Vzz_axis": "at 87° to its shortest bond (to Ag)", "isotope": "127I", "quadrupole_coupling_size_MHz": 242, "highest_NQR_line_MHz": 68.2}, "I2": {"Vzz_1e21_V_per_m2": -12.0, "asymmetry": 0.26, "Vzz_axis": "at 72° to its shortest bond (to Ag)", "isotope": "127I", "quadrupole_coupling_size_MHz": 200, "highest_NQR_line_MHz": 59.1}}}, "ground_state": {"method": "r²SCAN+rVV10", "program": "dft", "energy_above_hull_meV_per_atom": 62, "magnetic_order": "none"}, "notes_on_the_results": {"notes": ["By Löwdin's projections, I1's p orbital along the axis of Vzz holds 1.85 electrons, and the two across it 1.77 each on average; I2's p orbital along the axis of Vzz holds 1.84 electrons, and the two across it 1.76 each on average. These counts move charge from anions to cations, so they compare only between sites with like neighbours, and to about 0.03 electron. In our tests an imbalance of under 0.2 electron followed the gradient poorly."]}, "run_times": {"this_property": ["r²SCAN+rVV10 single point with electric field gradients (10 atoms, 100 k-points): 88 s on 4 vCPUs (Intel Xeon).", "r²SCAN+rVV10 single point (10 atoms, 100 k-points): 92 s on 4 vCPUs (Intel Xeon).", "Together these used 12 vCPU-minutes."]}}